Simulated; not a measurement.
{"formula": "HfPdAs", "space_group": "I4/mmm", "property": "optical response and colour of a metal", "method": {"name": "r²SCAN", "program": "dft", "known_error": "In our tests on 21 metals, its reflectance near 633 nm missed the measured one by 4 percentage points in the median, but by 19 to 28 in copper, TiN and AuAl₂, and in an earlier test by 38 in VN."}, "notes": ["The spectrum is that of independent particles, without local fields or spin–orbit coupling. The free electrons' damping isn't calculated, but taken as 0.1 eV. The transitions between bands are smeared by 0.1 eV, and their lifetimes, which would smooth peaks and dips, are left out.", "A reflectance is a flat surface's at normal incidence, and the colour is that of its mirror reflection in daylight. They and ε are means over polarisations. The film is free-standing and has that mean ε, and the sunlight is AM1.5G. The sphere is far smaller than the wavelength, and a value for a range is a mean over photon energy. The dip is the lowest clear local minimum from 390 to 750 nm, and its place is only rough.", "The lowest plasmon is taken as the first energy at which ε₁ rises through zero with an ε₂ under 2, or under 5 if that zero is sharp. The strongest peak of energy loss can lie far higher. Over 8 eV ε₁ often grazes zero, so the plasmon can be many eV wide, and another zero could have counted. Its energy hasn't been tested against measurement."], "caution": "The crystal's structure or ground state is in some doubt; see the notes after the results.", "values": {"unscreened_plasma_energy_of_free_electrons_eV": 3.58, "least_unscreened_plasma_energy_over_polarisations_eV": 3.47, "polarisation_of_plasmon_and_onset": "none, as they are those of the mean ε", "lowest_plasmon_eV": 18.26, "interband_onset_eV": null, "reflectance_percent": {"450 nm": 49, "550 nm": 51, "633 nm": 47, "650 nm": 46}, "permittivity_at_633_nm": {"ε1": 6.8, "ε2": 17}, "dip_in_reflectance": {"wavelength_nm": 660, "reflectance_percent": 46}, "interband_ε2": {"0.5 eV": 42, "0.75 eV": 28, "1 eV": 26, "1.25 eV": 24, "1.5 eV": 21, "2 eV": 18, "3 eV": 13, "5 eV": 10}, "colour_CIELAB": {"L*": 76, "a*": -4, "b*": 1, "C*": 4}, "sunlight_absorbed_by_an_opaque_piece_percent": 47, "daylight_through_a_10_nm_film_percent": 22, "width_of_hyperbolic_range_eV": 0.0, "absorption_of_a_small_sphere_in_water_um2_per_um3": {"400 to 700 nm": 14, "700 to 1350 nm": 5.7}, "mean_interband_ε2_from_800_to_2500_nm": 27}, "structure": {"cell": {"a": 3.866, "c": 13.723}, "sites": [["Hf", "4e", 0, 0, 0.1678], ["Pd", "4c", 0, 0.5, 0], ["As", "4e", 0, 0, 0.3617]], "relaxed_in": "r²SCAN", "starting_structure": "a calculated one from the Alexandria database"}, "ground_state": {"method": "r²SCAN", "program": "dft", "energy_above_hull_meV_per_atom": 107, "magnetic_order": "none"}, "notes_on_the_results": {"notes": ["The free electrons' plasma energy is 3.58 eV (3.5 across c and 3.8 along c). The mean ε₁ first rises through zero at 0.88 eV, but with an ε₂ of 29 that is too damped to count as a plasmon. The lowest zero that is sharp, or has little loss, is the plasmon at 18.26 eV.", "Up to 8 eV, the mean ε₂ of the transitions between bands has a local peak of 9.8 at 6.7 eV. It is already over 1 at 0.3 eV, the lowest energy that is looked at, so no onset is given. A clear window, in which it stays under 1 just above the plasmon, is looked for only where the plasmon lies under 5 eV.", "At 633 nm, by axis, ε is 8.8 + 15i across c and 2.7 + 22i along c. Depending on the polarisation, it reflects 43% across c and 54% along c, a contrast of 10 points by the unrounded values.", "The absorption of a small sphere of it in water has no strong, clear peak between 0.5 and 5 eV, but rises to 49 μm² per μm³ by 5 eV. The sphere's plasmon needs ε₁ near −3.5 and a small ε₂.", "From 4.72 eV to 6.75 eV, ε₁ is negative for one polarisation and positive for another, and that is the widest of several such stretches. But to count as hyperbolic it has to be larger in size than ε₂ in both, and no such range is 0.05 eV wide. Within that stretch it comes nearest at 6.51 eV, where ε is 3.1 + 9.7i across c and −2.4 + 7.5i along c.", "The remaining notes are on the crystal's structure and ground state.", "Another structure of this formula, one built by analogy with a form of HfNiAs, in space group Pnma, lies 11 meV per atom below the crystal."]}, "run_times": {"this_property": ["r²SCAN single point with independent-particle optics (6 atoms, 576 k-points, 111 bands, k·p interpolation between the k-points): 90 s on 4 vCPUs (Intel Xeon)."]}}